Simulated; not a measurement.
{"material": "amorphous Si₇₀Na₃₀ oxide", "nominal_atomic_percent": {"Na": 11.76, "O": 60.78, "Si": 27.45}, "how_its_cells_were_made": "The learned potential PET-MAD-S 1.6 cooled 6 melts of about 102 atoms (starting temperature 3600 to 4100 K) at 79 to 90 K/ps, with its pressure corrected to DFT's, to 45% of their starting temperature, and then to 300 K in a few ps. VASP, in r²SCAN+rVV10 without spin, then relaxed each glass's atoms and volume at 0 K. Springs kept the hot anions from pairing. So fast a quench leaves more disorder than a real glass has, and the composition may really crystallise or unmix.", "cell": "Number 2 of 6. One cell's values scatter about the glass's.", "atoms_in_the_cell": {"Na": 12, "O": 62, "Si": 28}, "structure": {"method": "A learned potential's quench, last relaxed in r²SCAN+rVV10 by our DFT code.", "cubic_cell_side_angstrom": 11.361, "positions_angstrom": {"Na": [[11.1, 8.91, 5.08], [3.6, 7.52, 3.53], [5.82, 2.94, 6.2], [11.06, 7.44, 2.41], [0.71, 2.02, 4.82], [9.8, 1.27, 9.66], [6.83, 10.54, 9.7], [4.58, 5.94, 7.34], [1.25, 10.97, 6.53], [7.11, 6.41, 4.36], [7.21, 8.45, 2.06], [2.41, 8.33, 6.23]], "O": [[4.76, 5.44, 0.57], [9.24, 9.06, 7.8], [0.45, 8.74, 7.21], [9.91, 6.62, 0.55], [1.59, 4.33, 4.84], [8.11, 0.76, 10.84], [10.53, 3.12, 8.38], [9.27, 11.0, 1.67], [0.44, 10.8, 2.38], [6.02, 2.17, 4.03], [2.37, 8.92, 1.93], [3.69, 9.7, 11.05], [0.13, 6.56, 4.37], [6.76, 8.29, 8.26], [2.98, 0.06, 2.54], [10.61, 1.91, 2.11], [1.87, 9.63, 4.35], [11.21, 0.29, 0.02], [2.95, 7.26, 11.32], [1.11, 9.25, 11.1], [7.46, 9.04, 5.84], [7.1, 9.91, 0.52], [6.59, 11.01, 4.35], [2.04, 0.03, 9.91], [8.3, 0.17, 6.32], [10.65, 3.91, 3.93], [5.61, 6.9, 2.65], [0.57, 4.14, 1.72], [7.34, 5.83, 0.88], [5.44, 7.31, 10.25], [1.82, 1.91, 1.11], [6.07, 4.27, 2.5], [8.54, 1.37, 4.06], [8.22, 7.2, 10.06], [4.11, 4.01, 4.21], [3.71, 5.52, 9.48], [3.32, 10.23, 7.05], [9.88, 2.25, 6.07], [10.72, 7.78, 9.55], [6.97, 0.82, 1.95], [10.79, 4.76, 6.3], [8.41, 4.09, 7.27], [1.65, 1.87, 6.8], [6.69, 5.68, 8.58], [4.16, 2.42, 2.19], [5.94, 10.87, 7.0], [8.8, 6.75, 2.89], [10.03, 5.25, 9.72], [9.29, 4.29, 1.7], [3.35, 6.3, 5.47], [10.71, 11.35, 5.07], [2.47, 4.11, 11.21], [11.04, 10.37, 9.17], [4.64, 11.27, 9.15], [0.1, 3.14, 10.74], [3.47, 3.92, 6.66], [4.01, 0.86, 0.15], [3.05, 2.92, 8.93], [4.27, 1.48, 7.1], [8.32, 6.74, 6.8], [6.33, 5.13, 6.05], [1.19, 4.81, 9.03]], "Si": [[3.27, 1.29, 1.52], [2.63, 4.3, 9.61], [1.26, 3.29, 0.53], [2.55, 8.78, 0.32], [7.44, 5.37, 7.13], [10.7, 0.34, 1.59], [9.91, 3.58, 6.94], [9.75, 6.74, 10.3], [1.9, 10.23, 2.91], [6.78, 7.09, 9.39], [7.99, 8.28, 7.17], [11.15, 4.13, 9.48], [5.92, 5.68, 1.7], [0.11, 5.06, 4.82], [9.43, 0.86, 5.34], [7.83, 11.29, 0.79], [10.78, 8.92, 8.37], [8.81, 5.86, 1.59], [7.04, 10.63, 5.86], [0.67, 10.66, 10.4], [10.54, 3.53, 2.37], [7.06, 1.0, 3.52], [4.42, 11.23, 7.5], [2.97, 2.48, 7.33], [5.08, 3.23, 3.21], [4.21, 6.39, 10.78], [3.11, 4.75, 5.27], [3.6, 11.17, 10.37]]}}, "density": {"method": "The volume that VASP's r²SCAN+rVV10 gave after the learned potential's quench.", "known_error": "It was 4% from the measured density (root mean square) in 45 oxide glasses and dense films.", "g_per_cm3": 2.33}, "thermal_conductivity": {"method": "Calculated by the harmonic theory of Allen and Feldman, in r²SCAN+rVV10 without spin, by our plane-wave PAW DFT code. That relaxed the cell's atoms again at its volume, to 0.003 eV/Å, and found its force constants by perturbation theory, at 500 eV and Γ. They were interpolated to 4×4×4 wavevectors, with the long-ranged forces of the Born charges. A mode's diffusivity sums its couplings to the others by the heat flux, and we gave that sum's delta function a Gaussian's standard deviation of 1.3 meV, which is four spacings of the lower half of the modes. The modes have Bose–Einstein statistics, and the structure is frozen at every temperature. Anharmonicity, the long free paths of sound waves, any electrons' heat and a film's interfaces are left out.", "known_error": "It usually reads low, and it failed its check on films. For about 55 bulk oxide glasses at room temperature, it gave a median 0.8 of the measured value, and 0.65 to 1.1 for eight in ten. About a quarter of those were measured as diffusivities, which we multiplied by our own heat capacities. For 19 oxide and nitride films the median was 0.8 too, but that range was 0.5 to 1.6, and it predicted the changes between one laboratory's films no better than assuming none. In–Zn and In–Ga–Zn oxides read 0.45 to 0.75, and no oxide of Hf or Zr could be checked. Other temperatures are nearly unchecked, and the cold values can be much lower still, as Si₃N₄'s was at 100 K.", "at_300_k_w_per_m_k": 0.785, "along_x_y_and_z_at_300_k_w_per_m_k": [0.83, 0.741, 0.786], "by_temperature_w_per_m_k": {"100 K": 0.428, "150 K": 0.57, "200 K": 0.666, "250 K": 0.734, "300 K": 0.785, "400 K": 0.857, "500 K": 0.902, "600 K": 0.932}}, "dielectric_response": {"method": "Perturbation theory in r²SCAN+rVV10 by our DFT code, on a shifted 2×2×2 mesh, with the ions' part from the harmonic modes at Γ. One soft mode can dominate that part in a cell.", "known_error": "These weren't themselves checked against measurements. In 356 oxide cells both constants were a median 2% above those of a method in VASP, whose static constant erred by about 25% against measured oxides. That one was 1.6 to 1.8 times too high for five of nine films with much La or Zr, and only 0.4 to 0.6 of the four highest measured constants, those of Nb₂O₅, SrTa₂O₆, LaLuO₃ and a bismuth borate.", "electronic_dielectric_constant": 2.2, "static_dielectric_constant": 5.07, "mean_born_charges_e": {"Na": 1.06, "O": -1.6, "Si": 3.08}}, "run_times": ["r²SCAN+rVV10 relaxation, perturbation theory with a field and Allen–Feldman sums in our DFT code (102 atoms): 423 s on 16 vCPUs (AMD EPYC)."]}